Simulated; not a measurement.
{"film": "amorphous Al₃O₃N", "guest": "Pd", "method": "Plane-wave PAW DFT in our DFT code, at Γ, in fixed periodic cells with one added atom of the guest. Many starts were proposed by a learned potential, and r²SCAN found every structure here, with a cutoff of 330 eV, coarse grids and a held total spin. Energies are single points at those structures, with a free spin and the program's search for lower electronic states, in r²SCAN, r²SCAN+rVV10 and PBEsol at 570 eV, and in HSE06 and DD-PBE0 at 510 eV. (The cutoffs are smooth, and the program's warnings quote their upper ends, 10% higher.) Another method may prefer another site, spin or path than r²SCAN's. DD-PBE0 is PBE0 with 1/ε∞ of exact exchange, here 0.31. A full shell with a wide gap was tested for a magnetic state only in r²SCAN. There is no spin–orbit coupling, and no thermal or zero-point term. A cell's highest filled and lowest empty Kohn–Sham levels are given where they lie at the guest, shifted for its images, which can put them outside the gap.", "cells": "The film is modelled by 6 periodic cells, with no surface, which were chosen from 12 for a low energy and a wide gap. First the learned potential PET-MAD-S 1.6 quenched them from the melt at a median rate of about 60 K/ps, with springs to keep hot anions from pairing. r²SCAN, in an earlier build of our DFT code, then aged each by keeping whichever of over 100 local disturbances lowered it, and r²SCAN+rVV10 relaxed it to zero stress. This record uses 2 of them.", "check_against_measurements": "We found no measured energy of solution or charge level to check these against. Ten ions' bonds in silica, two silicate glasses and As₂Se₃ were a mean of 3.7% from those in X-ray absorption, and mostly too long, which missed our mark of 3%. The measured ions have compensating charges nearby, which these lack, and six are in a glass of another composition.", "known_errors": "Cells scatter by a median 0.14 eV, and in 10 trials another seed's first search moved the stablest energy by a mean of 0.15 eV (each about 6% of a typical one), and at worst by 0.65 eV. In cells four times as large, 9 energies at charge +1 moved by a mean of 0.02 eV (about 1%), 16 at +2 by 0.10 eV (2%), and 10 at higher charges by 0.25 eV (5%), and at worst by 0.53 eV. About a tenth of charged sites have a potential that is centred away from the guest, and can be further off. VASP's r²SCAN, at the same structures, differed from 21 energies of solution by a mean of 0.04 eV (1.5%). A search twice as hard found a site over 0.1 eV lower for 16 of 81 charges, and ended that much higher for 3. Real films have rarer and deeper sites, and other defects, than a few small cells do, and their density may differ.", "film_alone": {"atoms_in_a_cell": {"Al": 48, "N": 16, "O": 48}, "density_g_per_cm3": 3.19, "r²SCAN_permittivity_at_Γ_as_a_median_of_three_cells": {"static": 8.93, "optical": 3.19}, "gap_at_Γ_eV": {"r²SCAN": 3.8, "r²SCAN+rVV10": 3.74, "PBEsol": 3.14, "HSE06": 4.7, "DD-PBE0": 5.99}}, "definitions": "An energy of solution is that of moving one atom from its own crystal (fcc Pd, relaxed in each semilocal method on a dense mesh), or from the vacuum, to the lowest site found in a cell. Any electrons go to or from the middle of that method's gap. A real contact sets another Fermi level, and each eV higher adds the charge × 1 eV, so a negative energy needn't mean that the metal dissolves. A charge is the whole cell's, and needn't be the guest's oxidation state. Its images are corrected by Kumagai and Oba's scheme. Charges from −1 to +2 were tried. A learned potential relaxed over 100 starts in a cell, in its voids and its bonds, and at each charge r²SCAN relaxed the lowest few and some others. In cell 1 r²SCAN also started from low sites found there for Pt. The guest replaces no atom, so a slow reaction with the film could end lower. A charge has values only if r²SCAN leaves no loose electron, hole or spin in the film in at least half of the cells, though the film's own bonds may take up or give a pair of electrons. A level under 0 or over the gap lies in a band. Two of the film's atoms count as bonded up to 0.33 Å over their covalent radii's sum, unless both are Si, Ge, B or P and they share two or more N, O or C neighbours. A bond is listed as broken or made only if their distance also changes by over 0.5 Å, and a metal's contacts with metals, Si or Ge aren't listed.", "stablest_charge_at_mid-gap": {"r²SCAN": "0", "r²SCAN+rVV10": "0", "PBEsol": "0", "HSE06": "0", "DD-PBE0": "0"}, "its_mean_energy_of_solution_eV": {"from_its_crystal": {"r²SCAN": 1.93, "r²SCAN+rVV10": 1.86, "PBEsol": 1.83}, "from_the_free_atom": {"r²SCAN": -2.17, "r²SCAN+rVV10": -2.58, "PBEsol": -2.62, "HSE06": -1.33, "DD-PBE0": -1.28}}, "references'_moments_μB": {"an_atom_of_its_crystal": {"r²SCAN": 0.4, "r²SCAN+rVV10": 0.4, "PBEsol": 0.2}}, "mean_charge_levels_over_the_valence_edge_eV": {"r²SCAN": {"+2/+1": 1.31, "+1/0": 1.43, "0/−1": 3.49}, "r²SCAN+rVV10": {"+2/+1": 1.28, "+1/0": 1.45, "0/−1": 3.45}, "PBEsol": {"+2/0": 1.18, "0/−1": 3.12}, "HSE06": {"+2/+1": 1.95, "+1/0": 2.18, "0/−1": 4.27}, "DD-PBE0": {"+2/+1": 2.64, "+1/0": 2.96, "0/−1": 5.04}}, "methods_agree_on": {"the_stablest_charge": true, "the_sign_from_its_crystal": true, "the_sign_from_the_free_atom": true}, "by_charge": {"−1": {"mean_from_its_crystal_eV": {"r²SCAN": 3.51, "r²SCAN+rVV10": 3.44, "PBEsol": 3.37}, "mean_from_the_free_atom_eV": {"r²SCAN": -0.58, "r²SCAN+rVV10": -1.0, "PBEsol": -1.07, "HSE06": 0.59, "DD-PBE0": 0.76}, "r²SCAN_lowest_sites": {"cell 1": {"from_its_crystal_eV": 3.68, "charge_correction_in_that_eV": 0.19, "film's_bonds_changed": {"broken": {"Al–N": 2, "Al–O": 2}, "made": {"Al–O": 2, "Al–N": 1}}, "neighbours_Å": "N 2.04, O 2.10, Al 2.38, Al 3.10", "guest's_Bader_charge_e": -0.35, "cell's_moment_μB": 1.0, "guest's_Hirshfeld_moment_μB": 0.03, "atoms_within_3.6_Å_of_the_guest_xyz": "N -0.69 1.72 -0.86; O 0.79 -1.93 0.21; Al -0.57 -0.88 -2.14; Al 0.89 2.53 -0.57; Al -0.82 -2.64 0.14; Al -2.06 2.09 0.21; Al 1.94 -2.00 -1.10; O -0.44 0.03 3.07; Al 3.02 0.40 0.57; N 1.16 -1.25 -2.66; N -1.62 -2.25 -1.56; Al -0.99 1.72 -2.66; N 2.68 2.01 -0.26; O 3.18 -0.93 -0.55; N 2.35 0.89 2.27; N -1.68 -2.32 1.81; O -1.68 2.26 1.92; O 0.79 3.21 1.10; O 1.01 1.66 -3.03"}, "cell 2": {"from_its_crystal_eV": 3.35, "charge_correction_in_that_eV": 0.17, "film's_bonds_changed": {"broken": {"Al–O": 4, "Al–N": 1}, "made": {"Al–O": 5}}, "neighbours_Å": "N 2.29, Al 2.37, O 2.39, Al 2.64, Al 2.69", "guest's_Bader_charge_e": -0.84, "cell's_moment_μB": 1.0, "guest's_Hirshfeld_moment_μB": 0.35, "highest_filled_level": {"over_the_film's_valence_edge_eV": 2.76, "share_on_the_guest": 0.35}, "lowest_empty_level": {"over_the_film's_valence_edge_eV": 3.56, "share_on_the_guest": 0.32}, "atoms_within_3.6_Å_of_the_guest_xyz": "N 1.26 -1.12 -1.55; Al 1.32 -0.58 1.88; O -2.29 0.34 0.58; Al -0.02 -2.36 -1.18; Al -1.52 0.05 2.22; Al 0.90 0.31 -2.66; Al -2.66 -1.12 -0.41; O -1.64 -1.79 -1.84; O 1.43 2.76 0.20; N 0.51 2.09 -2.28; O 0.05 -0.27 3.18; O -0.78 -3.23 0.26; N 3.06 0.29 1.51; O 1.54 -2.33 2.04; Al 2.55 2.06 1.32"}}}, "0": {"mean_from_its_crystal_eV": {"r²SCAN": 1.93, "r²SCAN+rVV10": 1.86, "PBEsol": 1.83}, "mean_from_the_free_atom_eV": {"r²SCAN": -2.17, "r²SCAN+rVV10": -2.58, "PBEsol": -2.62, "HSE06": -1.33, "DD-PBE0": -1.28}, "r²SCAN_lowest_sites": {"cell 1": {"from_its_crystal_eV": 1.91, "film's_bonds_changed": {"broken": {"Al–N": 2, "Al–O": 2}, "made": {"Al–O": 2, "Al–N": 1}}, "neighbours_Å": "N 2.04, O 2.09, Al 2.37, Al 3.07", "guest's_Bader_charge_e": -0.33, "cell's_moment_μB": 0, "highest_filled_level": {"over_the_film's_valence_edge_eV": 0.59, "share_on_the_guest": 0.66}, "atoms_within_3.6_Å_of_the_guest_xyz": "N -0.73 1.70 -0.86; O 0.79 -1.92 0.19; Al -0.54 -0.87 -2.13; Al 0.85 2.54 -0.56; Al -0.84 -2.61 0.15; Al -2.09 2.10 0.22; Al 1.94 -2.01 -1.13; Al 3.00 0.39 0.55; O -0.45 0.02 3.06; N -1.69 -2.16 -1.56; N 1.15 -1.26 -2.69; N 2.63 2.00 -0.27; Al -1.04 1.72 -2.66; N 2.34 0.87 2.25; O 3.18 -0.90 -0.63; N -1.70 -2.33 1.81; O -1.71 2.28 1.93; O 0.76 3.20 1.11; O 0.94 1.62 -3.07"}, "cell 2": {"from_its_crystal_eV": 1.95, "film's_bonds_changed": {"broken": {"Al–O": 5, "Al–N": 1}, "made": {"Al–O": 5}}, "neighbours_Å": "N 2.12, O 2.13, Al 2.42, Al 2.55", "guest's_Bader_charge_e": -0.34, "cell's_moment_μB": 0, "highest_filled_level": {"over_the_film's_valence_edge_eV": 0.74, "share_on_the_guest": 0.69}, "atoms_within_3.6_Å_of_the_guest_xyz": "N 1.22 -1.01 -1.42; O -1.97 0.16 0.80; Al 1.31 -0.51 1.97; Al -0.08 -2.29 -1.11; Al 0.84 0.41 -2.58; Al -2.70 -1.09 -0.28; O -1.71 -1.70 -1.75; Al -1.69 0.05 2.53; O 1.33 2.83 0.25; N 0.40 2.18 -2.23; O -0.04 -0.18 3.18; O -0.88 -3.11 0.33; N 2.98 0.38 1.56; O 1.42 -2.26 2.09; Al 2.46 2.15 1.37"}}}, "+1": {"mean_from_its_crystal_eV": {"r²SCAN": 2.4, "r²SCAN+rVV10": 2.27, "PBEsol": 2.29}, "mean_from_the_free_atom_eV": {"r²SCAN": -1.7, "r²SCAN+rVV10": -2.17, "PBEsol": -2.15, "HSE06": -1.15, "DD-PBE0": -1.24}, "r²SCAN_lowest_sites": {"cell 1": {"from_its_crystal_eV": 2.72, "charge_correction_in_that_eV": 0.16, "film's_bonds_changed": {"broken": {"Al–N": 1, "Al–O": 1}, "made": {"Al–O": 2, "Al–N": 1}}, "neighbours_Å": "O 2.13, N 2.26, N 2.45, O 2.48, O 2.51, Al 2.62, Al 2.71", "guest's_Bader_charge_e": 0.4, "cell's_moment_μB": 1.0, "guest's_Hirshfeld_moment_μB": 0.73, "highest_filled_level": {"over_the_film's_valence_edge_eV": -0.12, "share_on_the_guest": 0.62}, "lowest_empty_level": {"over_the_film's_valence_edge_eV": 1.57, "share_on_the_guest": 0.69}, "atoms_within_3.6_Å_of_the_guest_xyz": "O 0.16 -1.98 -0.78; N -1.12 0.81 -1.79; N 1.92 0.56 1.42; O -0.84 -0.27 2.31; O 0.20 2.50 0.12; Al 0.52 1.92 -1.70; Al 2.69 0.10 -0.27; Al -2.40 1.62 -0.71; Al 1.89 2.27 0.56; O -2.15 1.87 1.03; Al 0.63 0.63 2.93; Al -0.95 -0.97 -2.75; N 2.32 1.66 -1.15; Al -1.32 -2.91 -0.68; Al 1.49 -2.29 -1.90; Al -2.39 0.60 2.23; O 2.78 -1.28 -1.34; Al -1.08 -2.10 2.52; Al -0.85 3.05 1.43; N -2.11 -2.64 1.00"}, "cell 2": {"from_its_crystal_eV": 2.07, "charge_correction_in_that_eV": 0.19, "film's_bonds_changed": "none", "neighbours_Å": "N 2.18, O 2.22, O 2.35, O 2.36, Al 2.56", "guest's_Bader_charge_e": 0.36, "cell's_moment_μB": 1.0, "guest's_Hirshfeld_moment_μB": 0.69, "highest_filled_level": {"over_the_film's_valence_edge_eV": 0.36, "share_on_the_guest": 0.49}, "lowest_empty_level": {"over_the_film's_valence_edge_eV": 1.87, "share_on_the_guest": 0.66}, "atoms_within_3.6_Å_of_the_guest_xyz": "N 0.56 0.85 -1.93; O 0.17 -1.28 1.81; O 1.70 1.60 0.27; O -2.16 -0.79 0.55; Al 1.68 -0.65 -1.82; Al -0.95 1.90 -1.68; O -0.74 1.96 1.86; N 1.62 -2.22 -0.71; Al 1.71 -1.92 1.23; Al -1.50 -1.08 2.23; Al 0.52 2.77 0.94; O -2.40 0.86 -1.85; Al 2.14 1.91 -1.52; Al 2.77 0.94 1.51; N -0.79 3.18 -0.37; O 1.54 1.23 2.73; Al -2.52 -2.30 -0.35; O -1.35 -2.79 -1.72; Al 0.22 -3.42 -0.99; Al -2.04 2.75 1.01; O 3.16 0.41 -1.63"}}}, "+2": {"mean_from_its_crystal_eV": {"r²SCAN": 2.99, "r²SCAN+rVV10": 2.86, "PBEsol": 2.6}, "mean_from_the_free_atom_eV": {"r²SCAN": -1.11, "r²SCAN+rVV10": -1.58, "PBEsol": -1.84, "HSE06": -0.75, "DD-PBE0": -0.88}, "r²SCAN_lowest_sites": {"cell 1": {"from_its_crystal_eV": 2.92, "charge_correction_in_that_eV": 0.48, "film's_bonds_changed": {"broken": {"Al–O": 4, "Al–N": 3}, "made": {"Al–N": 1, "Al–O": 3}}, "neighbours_Å": "O 1.97, N 2.04, O 2.07, N 2.11, Al 2.36, Al 2.90", "guest's_Bader_charge_e": 0.58, "cell's_moment_μB": 0, "highest_filled_level": {"over_the_film's_valence_edge_eV": -0.43, "share_on_the_guest": 0.42}, "lowest_empty_level": {"over_the_film's_valence_edge_eV": 2.56, "share_on_the_guest": 0.47}, "atoms_within_3.6_Å_of_the_guest_xyz": "O -0.01 -1.73 0.94; N 1.97 0.20 0.49; O -0.52 1.97 -0.36; N -2.10 -0.17 0.09; Al -1.67 1.41 0.90; Al 2.37 -1.20 -0.57; O -0.78 1.03 2.43; Al 0.89 0.66 -2.69; O 1.62 -1.10 -2.17; Al -2.39 -0.25 -1.71; Al -0.58 -0.98 2.73; Al 2.09 -0.19 2.23; N -0.91 -0.41 -2.95; Al 0.43 -3.16 0.02; O 2.21 1.55 -1.77; Al -2.89 -1.50 0.97; Al -1.53 2.67 -1.77; Al 3.39 1.11 -0.42"}, "cell 2": {"from_its_crystal_eV": 3.05, "charge_correction_in_that_eV": 0.69, "film's_bonds_changed": {"broken": {"Al–N": 2, "Al–O": 3}, "made": {"Al–O": 4}}, "neighbours_Å": "N 2.09, O 2.10, N 2.14, N 2.22, Al 2.62", "guest's_Bader_charge_e": 0.52, "cell's_moment_μB": 0, "highest_filled_level": {"over_the_film's_valence_edge_eV": -0.51, "share_on_the_guest": 0.56}, "lowest_empty_level": {"over_the_film's_valence_edge_eV": 2.18, "share_on_the_guest": 0.46}, "atoms_within_3.6_Å_of_the_guest_xyz": "N 0.47 -0.17 -2.03; O -0.87 1.77 -0.73; N 1.42 -1.57 0.27; N -0.64 0.39 2.09; Al 0.48 1.89 1.75; Al 2.05 -0.97 -1.40; Al -1.13 -1.11 -2.24; Al 0.10 1.64 -2.20; O -2.20 -1.56 0.70; O 2.08 1.61 1.00; Al -1.35 -1.69 2.29; Al -3.24 -0.14 0.15; Al 0.63 -3.17 -0.38; Al 1.81 -1.74 2.15; N -0.73 -2.82 -1.70; O -2.86 -0.81 -1.66; Al 1.83 3.02 -0.14; O 0.32 3.43 0.84"}}}}, "doubts": ["Some of these results are doubtful; see the notes after them."], "notes_on_the_results": {"doubts": ["At charge −1 in cell 1, in r²SCAN, r²SCAN+rVV10, PBEsol, HSE06 and DD-PBE0, an electron lies in the film, away from the guest.", "At charge −1 in cell 1, the film ends 0.15 eV lower in r²SCAN once the guest is taken out again, and that gain isn't counted.", "At charge 0 in cell 1, the film ends 0.15 eV lower in r²SCAN once the guest is taken out again, and that gain isn't counted.", "At charge +1 in cell 1, the film ends 0.15 eV lower in r²SCAN once the guest is taken out again, and that gain isn't counted."]}, "run_times": ["the guest's starting places, by geometry alone, 2 runs: 7 to 11 s each on 4 vCPUs (AMD EPYC 9755).", "relaxations with a learned potential, and not DFT, 16 runs (113 atoms): 6 to 15 s each on one shared H100.", "relaxations at each charge, in r²SCAN at the searches' cutoff, in our DFT code, 2 runs (113 atoms): 93 to 100 s each on one H100.", "relaxations at each charge, in r²SCAN at the searches' cutoff, in our DFT code, 6 runs (113 atoms): 99 to 900 s each on 4 vCPUs (AMD EPYC 9755).", "relaxations of the film with the guest taken out, in r²SCAN at the searches' cutoff, in our DFT code, 3 runs (112 atoms): 198 to 230 s each on 4 vCPUs (AMD EPYC 9755).", "single points in r²SCAN, with the search for lower states, in our DFT code, 3 runs (112 atoms): 113 to 181 s each on 8 vCPUs (AMD EPYC 9755).", "single points in r²SCAN, then r²SCAN+rVV10, then PBEsol, with the search for lower states, in our DFT code, 10 runs (112 to 113 atoms): 37 to 406 s each on 8 vCPUs (AMD EPYC, AMD EPYC 9755).", "single points in HSE06, then DD-PBE0, with the search for lower states, in our DFT code, 2 runs (112 atoms): 12 to 13 s each on one H200.", "single points in HSE06, then DD-PBE0, with the search for lower states, in our DFT code, 8 runs (113 atoms): 22 to 44 s each on one H100.", "the free atom in r²SCAN, in our DFT code (1 atoms): 465 s on 8 vCPUs (AMD EPYC).", "the free atom in r²SCAN+rVV10, in our DFT code (1 atoms): 400 s on 8 vCPUs (AMD EPYC).", "the free atom in PBEsol, in our DFT code (1 atoms): 123 s on 8 vCPUs (AMD EPYC).", "the free atom in HSE06, in our DFT code (1 atoms): 120 s on 8 vCPUs (AMD EPYC).", "the free atom in DD-PBE0, in our DFT code (1 atoms): 188 s on 8 vCPUs (AMD EPYC 9755).", "the guest's own crystal, relaxed in r²SCAN, in our DFT code (1 atoms): 10 s on 8 vCPUs (AMD EPYC).", "the guest's own crystal, relaxed in r²SCAN+rVV10, in our DFT code (1 atoms): 13 s on 8 vCPUs (AMD EPYC).", "the guest's own crystal, relaxed in PBEsol, in our DFT code (1 atoms): 11 s on 8 vCPUs (AMD EPYC)."]}